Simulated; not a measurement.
{"material": "amorphous Ho₀.₇Ta₀.₃O₁.₈ on 4H-SiC", "family": "amorphous insulators on GaN and silicon carbide", "design": {"channel": "4H-SiC", "host": "Ho", "guest": "Ta", "share": 0.3, "nitrogen": 0}, "what": "one cell of amorphous Ho₀.₇Ta₀.₃O₁.₈", "formula": "Ho24Ta10O61", "method": "Quenched from the melt with the learned potential PET-MAD, which also gave the vibrations, and relaxed with its cell in r²SCAN (our DFT code). The gap with vibrations is from one snapshot, so its difference from the gap at rest is noisy. A gap is at Γ. It passes over one filled level for every 20 anions, and up to as many empty ones that are spread over fewer than ten atoms. The optical permittivity is from r²SCAN in VASP.", "check_against_measurements": {"summary": "Barriers for holes were compared with 18 photoemission values from three groups, mostly of simple oxides on GaN. A change of insulator within one group's values was 0.63 eV off, against 1.03 eV for predicting no change, but among the metal oxides alone it was hardly better than predicting no change. Barriers for electrons failed the same check (1.6 eV off, no better than no change), and oxynitrides, the interface's own dipole and the other properties are unchecked.", "properties": {"barrier for holes": {"bar": "missed, with an error in a change of 0.63 eV, where 0.5 was allowed and predicting no change gives 1.03", "least_change_taken_as_resolved": "0.65 eV"}}, "failed": {"barrier for electrons": "an error in a change of 1.63 eV, against a bar of 0.50 and 1.60 for predicting no change"}}, "known_limit": "Against 12 measured cases on GaN and SiC, ten of this method's conduction edges were within about 0.8 eV, as often high as low. MgO's was about 3 eV too low, and that of an oxide of Al and Ti 1.5 eV too high. So a change in the barrier for electrons between insulators was no better than predicting none. Where our DFT code holds a lanthanide's 4f shell in the core, it uses pslibrary's PAW files with an added f projector. That projector was set by agreement with VASP, so a repeat in VASP isn't wholly independent.", "caveats": ["The learned potential treated Ho as Y. DFT has Ho with its 4f shell in the core, so the edges leave out any 4f levels.", "By our own rule, a cell is partly crystallised if its cations' strongest Bragg peak is over half a perfect crystal's. Glassy ones have 0.15 to 0.4 of it, and some lie between.", "The hybrid's gaps of these glasses can miss those of real films by about 2 eV either way. Silica's is 9.9 eV against a measured 8.9 (Afanas'ev and Stesmans, 2000), and MgO's barriers on GaN are 2.3 eV for holes and 0.1 for electrons, against a measured 1.2 and 2.8 (Supardan and colleagues, 2019)."], "quench_ps": 13.8, "partly_crystallised": false, "density_g_cm3": 8.637, "optical_permittivity_zz": 3.999, "gap_ev": {"r2scan": 4.287, "hse06": 5.349, "dielectric_dependent_pbe0": 6.113, "dielectric_dependent_pbe0_with_vibrations": 6.124}, "cations": {"Ho": {"anions_around": 6.917, "median_bond_angstrom": 2.306}, "Ta": {"anions_around": 5.8, "median_bond_angstrom": 1.979}}, "largest_force_left_ev_angstrom": 0.028, "structure_from_learned_potential": {"lattice_angstrom": [[10.939, 0.0, 0.0], [0.0, 10.939, 0.0], [0.0, 0.0, 10.939]], "sites_fractional": [["O", 0.5822, 0.887, 0.0982], ["Ho", 0.2452, 0.0531, 0.7991], ["O", 0.2967, 0.1885, 0.9499], ["O", 0.9627, 0.3796, 0.8488], ["Ta", 0.3966, 0.237, 0.0867], ["O", 0.1121, 0.5542, 0.16], ["O", 0.7649, 0.1461, 0.8909], ["O", 0.4156, 0.1578, 0.7306], ["Ho", 0.0969, 0.2591, 0.0069], ["O", 0.968, 0.7806, 0.1891], ["Ho", 0.2167, 0.073, 0.2839], ["Ho", 0.0821, 0.2023, 0.538], ["Ho", 0.3329, 0.3766, 0.357], ["O", 0.7894, 0.2249, 0.388], ["O", 0.914, 0.6427, 0.6816], ["Ho", 0.5781, 0.5927, 0.2137], ["O", 0.2458, 0.266, 0.181], ["Ho", 0.7246, 0.8119, 0.9818], ["Ta", 0.8163, 0.7871, 0.6603], ["O", 0.7984, 0.9547, 0.284], ["O", 0.6546, 0.147, 0.6489], ["O", 0.1596, 0.0337, 0.6088], ["O", 0.1925, 0.5285, 0.4058], ["O", 0.1288, 0.9164, 0.9023], ["Ho", 0.2648, 0.571, 0.0321], ["O", 0.4176, 0.6618, 0.1249], ["Ta", 0.2697, 0.602, 0.5425], ["Ta", 0.0938, 0.4141, 0.7467], ["Ho", 0.454, 0.1351, 0.5341], ["O", 0.2691, 0.8505, 0.6962], ["O", 0.5824, 0.0142, 0.4242], ["O", 0.7361, 0.4374, 0.6414], ["O", 0.4924, 0.2544, 0.2422], ["Ho", 0.5775, 0.0336, 0.2249], ["Ho", 0.5078, 0.8221, 0.4852], ["O", 0.0427, 0.1604, 0.3523], ["Ho", 0.906, 0.1172, 0.224], ["O", 0.3108, 0.7113, 0.8882], ["O", 0.118, 0.909, 0.3781], ["Ho", 0.3885, 0.8513, 0.0606], ["O", 0.3504, 0.4468, 0.559], ["O", 0.7167, 0.4686, 0.3843], ["O", 0.4276, 0.6722, 0.6263], ["O", 0.9167, 0.6676, 0.3853], ["Ta", 0.6591, 0.3176, 0.3191], ["Ho", 0.93, 0.5984, 0.0766], ["O", 0.7197, 0.3849, 0.904], ["O", 0.9089, 0.1339, 0.6367], ["O", 0.8934, 0.9258, 0.0046], ["O", 0.4027, 0.3993, 0.0277], ["O", 0.4743, 0.5177, 0.3576], ["Ta", 0.4289, 0.7846, 0.7741], ["O", 0.4154, 0.9377, 0.8785], ["Ho", 0.1053, 0.7439, 0.7754], ["Ho", 0.868, 0.5221, 0.5208], ["O", 0.1775, 0.5629, 0.6993], ["O", 0.0702, 0.146, 0.8589], ["O", 0.8056, 0.86, 0.5044], ["O", 0.0766, 0.0463, 0.125], ["O", 0.8989, 0.2642, 0.0763], ["O", 0.9944, 0.3851, 0.5981], ["O", 0.5125, 0.4592, 0.7517], ["O", 0.7446, 0.8941, 0.7841], ["Ho", 0.8064, 0.2812, 0.7314], ["Ho", 0.5786, 0.0576, 0.8089], ["O", 0.553, 0.1903, 0.9937], ["Ho", 0.1227, 0.7025, 0.3083], ["Ho", 0.3739, 0.3432, 0.8101], ["Ho", 0.677, 0.5561, 0.8057], ["O", 0.2811, 0.2053, 0.4407], ["Ho", 0.5542, 0.4896, 0.5506], ["O", 0.6728, 0.4022, 0.1526], ["O", 0.3516, 0.9666, 0.4559], ["O", 0.3836, 0.047, 0.1578], ["Ta", 0.0595, 0.876, 0.0576], ["O", 0.8055, 0.6438, 0.9288], ["O", 0.0562, 0.7055, 0.9695], ["Ta", 0.2087, 0.89, 0.522], ["O", 0.2052, 0.8261, 0.1494], ["O", 0.3184, 0.7405, 0.4329], ["O", 0.9693, 0.8704, 0.7035], ["O", 0.1926, 0.4238, 0.9015], ["O", 0.6823, 0.6748, 0.6189], ["O", 0.1962, 0.2873, 0.6998], ["Ho", 0.9269, 0.021, 0.8238], ["O", 0.5151, 0.9057, 0.6667], ["O", 0.5482, 0.3011, 0.4584], ["Ho", 0.7653, 0.0634, 0.5077], ["O", 0.5639, 0.7251, 0.8663], ["O", 0.7596, 0.691, 0.1644], ["Ta", 0.7256, 0.2661, 0.0239], ["O", 0.708, 0.1744, 0.1838], ["O", 0.1282, 0.7274, 0.5478], ["Ta", 0.8078, 0.7823, 0.3109], ["O", 0.6409, 0.7443, 0.3528]]}, "structure_after_r2scan": {"lattice_angstrom": [[10.804, 0.067, -0.094], [0.067, 10.899, -0.3], [-0.094, -0.3, 11.02]], "sites_fractional": [["O", 0.5724, 0.8735, 0.1221], ["Ho", 0.2312, 0.0646, 0.8014], ["O", 0.2846, 0.2023, 0.9543], ["O", 0.9918, 0.4297, 0.8583], ["Ta", 0.3929, 0.2282, 0.0965], ["O", 0.081, 0.4952, 0.1], ["O", 0.761, 0.1752, 0.8717], ["O", 0.4052, 0.1458, 0.7301], ["Ho", 0.1019, 0.3022, 0.0195], ["O", 0.9574, 0.7492, 0.1661], ["Ho", 0.2098, 0.0831, 0.2901], ["Ho", 0.082, 0.2104, 0.5352], ["Ho", 0.3276, 0.3832, 0.339], ["O", 0.7392, 0.1746, 0.3416], ["O", 0.9403, 0.6652, 0.6768], ["Ho", 0.56, 0.5666, 0.1861], ["O", 0.2308, 0.2541, 0.1823], ["Ho", 0.71, 0.8253, 0.9909], ["Ta", 0.8112, 0.788, 0.705], ["O", 0.7951, 0.9202, 0.285], ["O", 0.6403, 0.132, 0.6405], ["O", 0.1643, 0.0436, 0.6054], ["O", 0.2209, 0.5602, 0.3705], ["O", 0.118, 0.9279, 0.9094], ["Ho", 0.2435, 0.595, 0.0306], ["O", 0.4136, 0.6628, 0.1113], ["Ta", 0.2858, 0.622, 0.5321], ["Ta", 0.126, 0.4359, 0.7456], ["Ho", 0.4531, 0.1322, 0.5369], ["O", 0.2678, 0.8596, 0.6922], ["O", 0.5796, 0.9917, 0.4328], ["O", 0.7506, 0.4396, 0.669], ["O", 0.4948, 0.2284, 0.2522], ["Ho", 0.582, 0.0322, 0.2427], ["Ho", 0.5661, 0.8078, 0.5071], ["O", 0.0198, 0.15, 0.3556], ["Ho", 0.8963, 0.0875, 0.2094], ["O", 0.3019, 0.7282, 0.8868], ["O", 0.1191, 0.9052, 0.3751], ["Ho", 0.3849, 0.8548, 0.0614], ["O", 0.3564, 0.463, 0.5295], ["O", 0.7385, 0.4412, 0.4205], ["O", 0.4391, 0.6661, 0.638], ["O", 0.9069, 0.6646, 0.3794], ["Ta", 0.6413, 0.3234, 0.3371], ["Ho", 0.9189, 0.5715, 0.01], ["O", 0.7554, 0.4223, 0.9428], ["O", 0.9084, 0.1541, 0.6257], ["O", 0.8884, 0.9297, 0.0245], ["O", 0.3946, 0.4045, 0.114], ["O", 0.5128, 0.4732, 0.3433], ["Ta", 0.4259, 0.7935, 0.7796], ["O", 0.4174, 0.9467, 0.8879], ["Ho", 0.1086, 0.76, 0.7651], ["Ho", 0.8694, 0.5354, 0.5422], ["O", 0.1935, 0.5796, 0.6846], ["O", 0.0515, 0.1769, 0.8578], ["O", 0.7656, 0.8673, 0.5593], ["O", 0.0795, 0.0132, 0.1437], ["O", 0.9029, 0.2482, 0.0793], ["O", 0.0054, 0.3969, 0.6104], ["O", 0.5117, 0.4452, 0.7509], ["O", 0.734, 0.9181, 0.8192], ["Ho", 0.8557, 0.3013, 0.751], ["Ho", 0.5806, 0.0648, 0.8044], ["O", 0.5314, 0.2329, 0.9704], ["Ho", 0.0993, 0.7111, 0.315], ["Ho", 0.3919, 0.3238, 0.8263], ["Ho", 0.6653, 0.5506, 0.8196], ["O", 0.2665, 0.2273, 0.435], ["Ho", 0.5599, 0.4808, 0.5644], ["O", 0.6722, 0.375, 0.1676], ["O", 0.3377, 0.9953, 0.4297], ["O", 0.3803, 0.0491, 0.152], ["Ta", 0.0559, 0.8588, 0.0549], ["O", 0.8077, 0.6893, 0.8709], ["O", 0.0605, 0.6965, 0.9478], ["Ta", 0.2259, 0.9016, 0.5123], ["O", 0.1972, 0.7869, 0.1426], ["O", 0.3558, 0.7643, 0.4561], ["O", 0.9567, 0.8901, 0.7254], ["O", 0.233, 0.4418, 0.8925], ["O", 0.6904, 0.6614, 0.6285], ["O", 0.2137, 0.296, 0.6987], ["Ho", 0.9185, 0.0341, 0.8578], ["O", 0.5145, 0.9034, 0.6765], ["O", 0.5478, 0.2927, 0.4797], ["Ho", 0.7672, 0.0603, 0.5121], ["O", 0.557, 0.7265, 0.8763], ["O", 0.7441, 0.6577, 0.1217], ["Ta", 0.7311, 0.2648, 0.0298], ["O", 0.7055, 0.1135, 0.107], ["O", 0.1365, 0.7347, 0.5261], ["Ta", 0.7983, 0.747, 0.2739], ["O", 0.6437, 0.7054, 0.3371]]}, "run_times": ["r²SCAN and HSE06 on the channel's crystal in our DFT code (8 atoms): 8 s on 16 vCPUs (Intel Xeon).", "melt, quench and vibrations of the glass with PET-MAD, 6 runs (95 atoms): 1,827 to 1,907 s each on 4 vCPUs (AMD EPYC).", "r²SCAN relaxation of the glass in our DFT code, 6 runs (95 atoms): 103 to 598 s each on 16 vCPUs (AMD EPYC).", "levels of the glass in our DFT code, once with HSE06 and twice with dielectric-dependent PBE0, 6 runs (95 atoms): 207 to 459 s each on 16 vCPUs (AMD EPYC, Intel Xeon).", "melt and quench of the insulator on the channel with PET-MAD, 10 runs (264 atoms): 748 to 2,140 s each on 16 vCPUs (AMD EPYC, Intel Xeon).", "r²SCAN relaxation of the stack in our DFT code, 10 runs (360 atoms): 237 to 390 s each on 16 vCPUs (AMD EPYC, Intel Xeon)."]}